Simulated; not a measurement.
{"formula": "RbZr2(AsO4)3", "space_group": "R-3c", "property": "orbital make-up of the electronic states", "method": {"name": "r²SCAN, with Löwdin's projections of the states", "program": "our DFT code", "known_error": "In our tests on 61 crystals, our DFT code and VASP agreed within 0.05 eV on a centre and 1 point on a share nine times in ten, but another choice of orbitals often changes a share by 10 to 60% of itself, and typically moves a centre by 0.1 eV, or by 0.3 for an early metal's d and 0.7 for a metal's p."}, "notes": ["Our DFT code projects the states on free atoms' orbitals, made orthogonal by Löwdin's method, and our own script averages over energy, so counts and shares are approximate.", "A shell's centre is the mean energy of the middle 80% of its filled states, over all its element's atoms, and its marks are the means around their 10% and 90% points. Its count includes its share of the bonds, so a formally empty shell has one too.", "What a shell has below the lowest energy that is counted, as in the 2s bands of N, O and F, is left out, so its count can be short.", "Energies are from the valence-band top, and states are counted down to −12 eV, or −17 for Rb 4p and As 4s. A shell may have gaps between its marks, so its centre is a mean and needn't be a level. Weight in a distant band can pull a mark far out, and the centre too.", "The shares of the highest filled and the lowest empty state are means over any states that are degenerate with them. Those within 0.3 eV can differ, since a flatter band nearby can outweigh that state.", "The rest of the states lies in shells that aren't named, such as most elements' outer s, or in no orbital, as between the atoms. Most metals' empty p shells aren't projected on, so their neighbours' counts and shares take in part of that weight.", "These states are calculated without spin–orbit coupling, which would split Rb 4p.", "The remaining notes are on the crystal's structure and ground state.", "The gap in r²SCAN is typically 20 to 30% too narrow, by our tests."], "structure": {"cell": {"a": 9.046, "c": 25.158}, "sites": [["Rb", "6b", 0, 0, 0], ["Zr", "12c", 0, 0, 0.1491], ["As", "18e", 0.281, 0, 0.25], ["O", "36f", 0.03, 0.195, 0.9014], ["O", "36f", 0.0576, 0.2091, 0.197]], "relaxed_in": "r²SCAN", "starting_structure": "a calculated one from the Materials Project"}, "values": {"filled_shells": {"Rb 4p": {"electrons_per_atom": 6.0, "centre_eV": -8.17, "lower_mark_eV": -8.3, "upper_mark_eV": -7.9}, "Zr 4d": {"electrons_per_atom": 1.7, "centre_eV": -3.23, "lower_mark_eV": -6.7, "upper_mark_eV": -1.3}, "As 4s": {"electrons_per_atom": 0.5, "centre_eV": -8.19, "lower_mark_eV": -8.5, "upper_mark_eV": -7.7}, "As 4p": {"electrons_per_atom": 1.1, "centre_eV": -4.5, "lower_mark_eV": -5.3, "upper_mark_eV": -2.4}, "O 2p": {"electrons_per_atom": 5.0, "centre_eV": -2.06, "lower_mark_eV": -5.5, "upper_mark_eV": -0.4}}, "shares_within_0.3_eV_of_the_valence_band_top_percent": {"O 2p": 98, "the rest": 1}, "shares_within_0.3_eV_of_the_conduction_band_bottom_percent": {"Zr 4d": 61, "O 2p": 13, "As 4s": 10, "As 4p": 5, "the rest": 11}, "shares_of_the_highest_filled_state_percent": {"O 2p": 99, "the rest": 1}, "shares_of_the_lowest_empty_state_percent": {"Zr 4d": 64, "O 2p": 14, "As 4s": 11, "As 4p": 4, "the rest": 7}}, "ground_state": {"method": "r²SCAN", "program": "our DFT code", "energy_above_hull_meV_per_atom": 0, "magnetic_order": "none"}, "notes_on_the_results": {"notes": ["The highest energy at which Rb 4p holds most of the states is −8.06 eV, with no empty range between that and the next filled states."]}, "run_times": {"this_property": ["Our DFT code, r²SCAN single point with density of states (36 atoms, 4×4×4 k-mesh, 8×8×8 k-mesh for the density of states): 64 s on 16 vCPUs (AMD EPYC)."]}}